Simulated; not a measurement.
{"property": "core-level binding energies and their shifts (XPS)", "surface": "bare monoclinic ZrO₂(-111)", "species": "SiHCl3 (trichlorosilane), adsorbed whole. Its Si is bonded to 1 O of the surface; 2 of its Cl are each bonded to 1 Zr of the surface; its H is bonded to 1 Zr of the surface.", "structure_from": "r²SCAN+rVV10 in our DFT code relaxed it, after a search with a learned potential. It's the lowest structure found in which the adsorbate stays whole, but the search also met a lower product of a reaction. In that functional it lies at -1.54 eV from the clean slab and the free adsorbate.", "series": ["Core levels after adsorption of the chlorosilanes on bare monoclinic ZrO₂(-111), changing the number of Cl", "Core levels after adsorption of SiHCl3 on bare oxides, changing the oxide", "Core levels after adsorption of SiHCl3 on monoclinic ZrO₂(-111), changing how the surface is ended"], "slab": "The slab was cut from the bulk crystal, with 3 trilayers, of which the lowest is held. Its back is bare and relaxed. Here its cell has 72 O, 36 Zr, Si, H and 3 Cl in all, on 1.33 nm², which makes 0.75 of the added species per nm².", "definition": "A binding energy is the energy that takes one electron out of that atom's core shell, with the other electrons relaxed and the nuclei held, as in the main line of an X-ray photoelectron spectrum (XPS). It counts from the clean face's vacuum level, with the substrate's own lines held where they are on the clean face, as spectra are aligned in practice. A measured spectrum counts from the sample's Fermi level, and so lies several eV lower, so it's the distances between the lines here, the substrate's included, that compare with one. A shift is this line less the other, so that a positive one is a higher binding energy. Its initial-state part is the change in the depth of the shell's Kohn–Sham level without a hole, and its final-state part is the rest, which is negative where the hole is better screened. Satellites, multiplets and vibrations are left out.", "method": "Plane-wave PAW DFT in VASP 6.6.1, in r²SCAN, HSE06 and PBEsol, all on that one structure, with a cutoff of 450 eV, real-space projectors, Gaussian smearing of 0.05 eV, the Γ point, and the Coulomb kernel cut off across the vacuum. The PAW files are O, Zr_sv, Si_GW, H and Cl_GW. Each energy is the difference of two self-consistent total energies, with and without the hole (ΔSCF). The hole is spherical and has no spin, and the rest of the core is frozen. The runs have no spin. The electron leaves the slab. Our own classical correction turns the thin slab, with a hole in every cell, into a thick solid with one hole. It treats the hole as a charge in a layered dielectric (after Komsa and Pasquarello, Phys. Rev. Lett. 110, 095505, 2013), whose permittivity is the slab's own answer to a field in r²SCAN. With a hole the bands' fillings are held, with few or no empty bands, so VASP's warnings of too few bands and of their order are expected. The energy is minimised until a step gains under 3 meV, or for at most 16 steps (twice, if those still gain over 30), in PBEsol from the ground state's orbitals, and then in each other functional from the last one's. That aims at the state which grows out of the ground state, though where the hole pulls an empty level down, electrons can drift into it. Charges are Bader's, from critic2, and count the hole's own. They're only a rough guide to a shift, since a hole makes its atom's basin swell, and the border between two atoms of one element moves easily. So a species' gain of Bader electrons overstates what the hole draws from the slab, most of all where its atom is bonded to the surface. A bond here is a distance within about 0.4 Å of the sum of two covalent radii.", "scale": "The calculation gives only differences, so each functional is made to match one measured line of each element, which no shift depends on: Si 2p3/2 at 107.1 eV in SiH4 gas (our estimate from the 107.3 eV that Ozaki et al., 2016 give for Si 2p, which we take for the doublet's centre); Cl 2p3/2 at 207.39 eV in HCl gas (as given by Beach, 1985); Zr 3d5/2 at 178.8 eV from the Fermi level in zirconium (as given by the X-Ray Data Booklet), with HSE06 made to match r²SCAN on ZrCl4 gas instead; O 1s at 539.9 eV in H2O gas (as given by Ozaki et al., 2016). ", "known_errors": "Our lab check was on OH, water and small molecules on oxides, half of them on TiO₂. r²SCAN missed 14 measured shifts between two lines of one element in one sample by 0.30 eV on average, or 11% of their mean size (HSE06 by 0.31 eV and PBEsol by 0.29 eV), and by 1.1 at most, and had the right sign in 14 of the 14 of 0.2 eV or more. It missed 4 distances between lines of unlike elements by 0.34 eV on average, or 0.16% (HSE06 by 0.26 eV and PBEsol by 0.53 eV), and by 0.5 at most. That met our own marks. It had no case like this one, with such a species on this sort of substrate, so these values' errors may be larger. A transition metal's own line in a compound is less sure: r²SCAN missed 6 measured shifts of Ti, Cr, Fe and Co between gases by 0.45 eV on average, or 18% (HSE06 by 0.30 eV). The scale of Zr is set in a metallic crystal, and carries over to other materials less well. On such scales r²SCAN's binding energies of gases were off from measurements by -0.1 to +0.1 eV for Sn, -1.2 to -0.3 eV for Ti, -1.1 to -0.3 eV for Cr, +0.3 to +0.4 eV for Fe and +0.2 to +0.9 eV for Co (at most 0.3%), and no other element was tested. A distance between such a line and another element's has that error too, and shifts between like compounds should be surer. On the molecules by which we chose the PAW files, r²SCAN's shifts differed on average from those of all-electron PySCF, whose whole core relaxes, by 0.18 eV for Si (7%; 6 molecules; 0.11 eV in the final-state part alone), 0.09 eV for Cl (3%; 7 molecules; 0.03 eV in the final-state part alone), 0.05 eV for Zr (2%; 4 molecules; 0.05 eV in the final-state part alone) and 0.03 eV for O (2%; 8 molecules; 0.05 eV in the final-state part alone). In tests on a few insulators and semiconductors, a line moved by 0.03 eV on average and 0.16 at most with the holes twice as far apart, at the same coverage (21 holes, in PBEsol); by 0.03 eV on average and 0.10 at most with a thicker slab (9 holes, in PBEsol); by 0.01 eV on average and 0.08 at most with a finer k-mesh (15 holes, in PBEsol); by 0.03 eV on average and 0.13 at most with a cutoff of 600 eV and exact projectors (9 holes, in r²SCAN). Between our thin slabs of one compound, the distance of the substrate's own lines from each other varies by up to about 0.4 eV (0.7 in SrTiO₃). No shift of a surface species from a free molecule was checked against measurements, and such a one also has the error of the face's vacuum level. The lines are for this coverage, and include the field of the species in the other cells. In three PBEsol tests outside metals, a quarter of the coverage moved a line by 0.14 to 0.37 eV, or 14 to 27% of the species' change to the vacuum level. A line also depends on its structure: bonds 0.02 Å shorter moved one molecule's Hf 4f by 0.22 eV.", "substrate": {"about": "Its own lines are of a hole on one atom near the clean slab's middle, which is only 4 Å under its outermost atoms, moved by their initial-state shifts to the mean of that element's atoms there.", "binding_energy_eV": {"Zr 3d5/2": {"r²SCAN": 186.73, "HSE06": 186.76, "PBEsol": 186.43}, "O 1s": {"r²SCAN": 535.15, "HSE06": 535.18, "PBEsol": 535.34}}, "standard_deviation_of_those_atoms'_levels_in_r²SCAN_eV": {"Zr": 0.09, "O": 0.29}, "electronic_permittivity_in_the_slab's_middle_in_r²SCAN": 4.9, "change_of_the_vacuum_level_from_the_clean_face's_in_r²SCAN_eV": 0.55}, "lines": [{"line": "Si 2p3/2", "atom": "Si1", "which_is": "Si in SiHCl3, bonded to H and 3 Cl, and to O of the surface", "atoms_like_it_with_itself": 1, "bond_lengths_ang": {"H": [1.54], "Cl": [2.09, 2.15, 2.2], "surface O": [1.7]}, "height_over_the_clean_face's_outermost_heavy_atom_ang": 1.2, "binding_energy_eV": {"r²SCAN": 108.03, "HSE06": 108.18, "PBEsol": 107.81}, "shifts": [{"from": "free SiHCl3's Si bonded to H and 3 Cl", "eV": {"r²SCAN": -1.52, "HSE06": -1.43, "PBEsol": -1.57}, "initial-state_part_in_r²SCAN_eV": 0.08, "final-state_part_in_r²SCAN_eV": -1.6}], "in_r²SCAN": {"bader_charge_without_and_with_the_hole_e": [2.91, 2.31], "species'_gain_of_bader_electrons_with_the_hole": 0.36, "correction_for_the_hole's_images_already_included_eV": 2.53}}, {"line": "Cl 2p3/2", "atom": "Cl2", "which_is": "Cl in SiHCl3, bonded to Si, and to Zr of the surface", "atoms_like_it_with_itself": 1, "bond_lengths_ang": {"Si": [2.2], "surface Zr": [2.71]}, "height_over_the_clean_face's_outermost_heavy_atom_ang": 1.6, "binding_energy_eV": {"r²SCAN": 204.51, "HSE06": 204.54, "PBEsol": 204.52}, "shifts": [{"from": "free SiHCl3's Cl bonded to Si", "eV": {"r²SCAN": -2.09, "HSE06": -2.05, "PBEsol": -2.07}, "initial-state_part_in_r²SCAN_eV": -0.48, "final-state_part_in_r²SCAN_eV": -1.61}], "in_r²SCAN": {"bader_charge_without_and_with_the_hole_e": [-0.72, 0.0], "species'_gain_of_bader_electrons_with_the_hole": 0.19, "correction_for_the_hole's_images_already_included_eV": 2.55}}, {"line": "Cl 2p3/2", "atom": "Cl3", "which_is": "Cl in SiHCl3, bonded to Si, and to Zr of the surface", "atoms_like_it_with_itself": 1, "bond_lengths_ang": {"Si": [2.15], "surface Zr": [2.81]}, "height_over_the_clean_face's_outermost_heavy_atom_ang": 1.5, "binding_energy_eV": {"r²SCAN": 204.97, "HSE06": 205.0, "PBEsol": 204.94}, "shifts": [{"from": "free SiHCl3's Cl bonded to Si", "eV": {"r²SCAN": -1.63, "HSE06": -1.6, "PBEsol": -1.65}, "initial-state_part_in_r²SCAN_eV": -0.06, "final-state_part_in_r²SCAN_eV": -1.57}], "in_r²SCAN": {"bader_charge_without_and_with_the_hole_e": [-0.73, 0.0], "species'_gain_of_bader_electrons_with_the_hole": 0.19, "correction_for_the_hole's_images_already_included_eV": 2.53}}, {"line": "Cl 2p3/2", "atom": "Cl4", "which_is": "Cl in SiHCl3, bonded to Si", "atoms_like_it_with_itself": 1, "bond_lengths_ang": {"Si": [2.09]}, "height_over_the_clean_face's_outermost_heavy_atom_ang": 3.1, "binding_energy_eV": {"r²SCAN": 204.13, "HSE06": 204.16, "PBEsol": 204.16}, "shifts": [{"from": "free SiHCl3's Cl bonded to Si", "eV": {"r²SCAN": -2.47, "HSE06": -2.44, "PBEsol": -2.43}, "initial-state_part_in_r²SCAN_eV": -1.11, "final-state_part_in_r²SCAN_eV": -1.36}], "in_r²SCAN": {"bader_charge_without_and_with_the_hole_e": [-0.72, 0.03], "species'_gain_of_bader_electrons_with_the_hole": 0.18, "correction_for_the_hole's_images_already_included_eV": 2.75}}, {"line": "Zr 3d5/2", "atom": "Zr5", "which_is": "surface Zr bonded to 6 O, and to Cl of the species", "atoms_like_it_with_itself": 2, "bond_lengths_ang": {"O": [2.06, 2.08, 2.1, 2.11, 2.25, 2.28], "species Cl": [2.71]}, "height_over_the_clean_face's_outermost_heavy_atom_ang": -1.1, "binding_energy_eV": {"r²SCAN": 186.84, "HSE06": 186.88, "PBEsol": 186.5}, "shifts": [{"from": "the substrate's own line", "eV": {"r²SCAN": 0.11, "HSE06": 0.12, "PBEsol": 0.08}, "initial-state_part_in_r²SCAN_eV": 0.06, "final-state_part_in_r²SCAN_eV": 0.05}], "in_r²SCAN": {"bader_charge_without_and_with_the_hole_e": [2.63, 2.68], "range_of_the_like_atoms'_initial-state_shifts_from_this_one_eV": [0.0, 0.25], "correction_for_the_hole's_images_already_included_eV": 2.22}}, {"line": "O 1s", "atom": "O6", "which_is": "surface O bonded to 3 Zr, and to Si of the species", "atoms_like_it_with_itself": 1, "bond_lengths_ang": {"Zr": [2.28, 2.34, 2.44], "species Si": [1.7]}, "height_over_the_clean_face's_outermost_heavy_atom_ang": -0.4, "binding_energy_eV": {"r²SCAN": 536.11, "HSE06": 536.14, "PBEsol": 536.21}, "shifts": [{"from": "the substrate's own line", "eV": {"r²SCAN": 0.96, "HSE06": 0.97, "PBEsol": 0.87}, "initial-state_part_in_r²SCAN_eV": 0.5, "final-state_part_in_r²SCAN_eV": 0.46}], "in_r²SCAN": {"bader_charge_without_and_with_the_hole_e": [-1.51, -0.92], "correction_for_the_hole's_images_already_included_eV": 2.34}}, {"line": "Zr 3d5/2", "atom": "Zr7", "which_is": "surface Zr bonded to 6 O and H", "atoms_like_it_with_itself": 1, "bond_lengths_ang": {"O": [2.01, 2.03, 2.03, 2.23, 2.23, 2.44], "H": [2.1]}, "height_over_the_clean_face's_outermost_heavy_atom_ang": -0.9, "binding_energy_eV": {"r²SCAN": 186.44, "HSE06": 186.46, "PBEsol": 186.13}, "shifts": [{"from": "the substrate's own line", "eV": {"r²SCAN": -0.29, "HSE06": -0.3, "PBEsol": -0.29}, "initial-state_part_in_r²SCAN_eV": -0.37, "final-state_part_in_r²SCAN_eV": 0.08}], "in_r²SCAN": {"bader_charge_without_and_with_the_hole_e": [2.59, 2.63], "correction_for_the_hole's_images_already_included_eV": 2.25}}], "agreement_of_the_functionals": {"shifts_whose_sign_they_agree_on": 6, "shifts_whose_sign_they_disagree_on": 0, "other_shifts_within_0.1_eV_of_zero_in_one_or_more": 1, "their_mean_span": "0.06 eV, or 5% of the shifts' mean size"}, "clean_face's_top_atoms'_binding_energies_in_r²SCAN_eV": ["O bonded to 2 Zr, 0.0 Å deep: 534.21", "Zr bonded to 6 O, 1.4 Å deep: 186.75", "O bonded to 3 Zr, 0.4 Å deep: 534.88", "Zr bonded to 7 O, 1.4 Å deep: 186.50", "O bonded to 4 Zr, 2.1 Å deep: 535.05", "O bonded to 3 Zr, 0.9 Å deep: 534.73", "O bonded to 3 Zr, 2.5 Å deep: 534.99"], "structure": {"about": "In Å, with z along the outward normal. The atoms with lines are numbered, and the rest of the species and the slab's nearest atoms follow.", "cell_ang": [[11.97, 0.0, 0.0], [-4.981, 11.115, 0.0], [0.0, 0.0, 22.0]], "atoms": ["Si1 0.00 0.00 0.00", "Cl2 0.61 -2.09 0.34", "Cl3 -2.14 -0.05 0.22", "Cl4 0.69 0.50 1.91", "Zr5 0.41 -2.47 -2.34", "O6 -0.07 -0.34 -1.67", "Zr7 1.05 1.77 -2.16", "H 0.09 1.50 -0.32", "O 2.49 0.73 -1.23", "O 1.94 0.86 -3.74", "O 2.32 3.35 -2.17", "O 0.43 -2.73 -4.38", "O -0.83 -4.01 -1.72", "O 1.64 -4.17 -2.20", "O 2.42 -1.80 -2.42", "O -0.87 1.65 -3.30", "O -0.13 3.61 -1.74", "O -1.61 -1.85 -3.11", "Zr -2.17 0.13 -2.59", "Zr 3.59 -0.11 -2.66", "O -4.09 -0.41 -2.30", "Zr 3.56 -3.58 -2.69", "Zr 1.05 5.14 -2.42", "Zr 0.32 -5.85 -2.14", "Zr -2.71 -3.79 -2.66", "Zr -1.32 -1.82 -5.25", "O -3.28 1.93 -2.43"]}, "run_times": ["the ground state of a slab in VASP, in PBEsol and then r²SCAN and then HSE06, with its answer to a field (113 atoms): 2,714 s on 16 vCPUs (AMD EPYC).", "a core hole of a slab in VASP, in PBEsol and then r²SCAN and then HSE06, 7 runs (113 atoms): 1,490 to 2,348 s each on 16 vCPUs (AMD EPYC, Intel Xeon)."]}